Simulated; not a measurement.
{"formula": "Hg(PF6)I", "space_group": "P1", "property": "electric field gradients and quadrupole couplings", "method": {"name": "r²SCAN+rVV10", "program": "dft", "known_error": "These runs use's own PAW data, which differ from the ground state's."}, "notes": ["The gradients are for atoms at rest. Vzz is the tensor's principal value of largest size. A coupling is the size of eQVzz/h, for the isotope's tabulated quadrupole moment Q (Stone, IAEA, INDC(NDS)-0833, 2021). A site's number counts its element's sites in the structure's order.", "Spin–orbit coupling is left out, which can move the gradients at and beside Hg and I. In our tests it moved some heavy elements' by next to nothing, and Bi's in Bi₂Se₃ by over half.", "We haven't compared a gradient at Hg with measurement, so the known error doesn't cover it.", "The remaining notes are on the crystal's structure and ground state.", "The gap of a halide in r²SCAN+rVV10 is typically 25 to 35% too narrow, by our tests."], "caution": "Some of these results are doubtful; see the notes after them.", "structure": {"cell": {"a": 4.76, "b": 5.181, "c": 6.275, "alpha": 92.76, "beta": 89.99, "gamma": 80.29}, "sites": [["Hg", "1a", 0, 0, 0], ["P", "1a", 0.982, 0.5623, 0.3641], ["I", "1a", 0.4863, 0.0781, 0.8111], ["F", "1a", 0.1112, 0.629, 0.5911], ["F", "1a", 0.1672, 0.2702, 0.3533], ["F", "1a", 0.2443, 0.6683, 0.2444], ["F", "1a", 0.7233, 0.4612, 0.4727], ["F", "1a", 0.8015, 0.859, 0.3579], ["F", "1a", 0.856, 0.5023, 0.1257]], "relaxed_in": "r²SCAN+rVV10", "starting_structure": "a calculated one from the Alexandria database"}, "values": {"sites": {"Hg": {"Vzz_1e21_V_per_m2": -34.2, "asymmetry": 0.35, "Vzz_axis": "along a", "isotope": "201Hg", "quadrupole_coupling_size_MHz": 320, "highest_NQR_line_MHz": 163}, "P": {"Vzz_1e21_V_per_m2": -0.7, "asymmetry": 0.19}, "I": {"Vzz_1e21_V_per_m2": -75.1, "asymmetry": 0.87, "isotope": "127I", "quadrupole_coupling_size_MHz": 1250, "highest_NQR_line_MHz": 338}, "F1": {"Vzz_1e21_V_per_m2": 19.3, "asymmetry": 0.05}, "F2": {"Vzz_1e21_V_per_m2": 18.6, "asymmetry": 0.14}, "F3": {"Vzz_1e21_V_per_m2": 18.0, "asymmetry": 0.24}, "F4": {"Vzz_1e21_V_per_m2": 19.3, "asymmetry": 0.02}, "F5": {"Vzz_1e21_V_per_m2": 18.1, "asymmetry": 0.22}, "F6": {"Vzz_1e21_V_per_m2": 17.8, "asymmetry": 0.19}}}, "ground_state": {"method": "r²SCAN+rVV10", "program": "dft", "energy_above_hull_meV_per_atom": 0, "magnetic_order": "none"}, "notes_on_the_results": {"notes": ["Where the asymmetry is near 1, Vzz's sign and axis say little.", "The remaining notes are on the crystal's structure and ground state.", "The crystal's relaxation moved far from the starting structure."]}, "run_times": {"this_property": ["r²SCAN+rVV10 single point with electric field gradients (9 atoms, 240 k-points): 43 s on 4 vCPUs (Intel Xeon)."]}}